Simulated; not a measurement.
{"series": "on hydroxylated bixbyite In₂O₃(111), with 3.4 bridging OH per nm²: a precursor of Si binds at O–H and loses Cl as HCl", "what_changes": "the rest of the precursor", "about": "These values are gathered from the members' own records, and the series may have further members that aren't given here. A pair of members is compared in the methods that have both. The methods disagree on it if two put it in opposite orders, each by more than any stated margin, and it's otherwise too close to tell if one is within that margin. Signs are counted likewise. A percentage is null where the mean size is within the margin. Agreement between methods doesn't show that they're right.", "quantities": [{"quantity": "the adsorption energy, in eV", "methods_and_checks": ["Plane-wave PAW DFT on slabs in VASP 6.6.1, with no zero-point terms. A learned potential proposed the structures, r²SCAN+rVV10 converged them, and any other method is a single point on those. This sort of step missed our check against measurements. Against 4 measured apparent activation energies, of silanes with silica's OH and of water with Al–CH₃, with zero-point terms added, r²SCAN+rVV10 was off by 0.27 eV on average (31% of their mean size), and too low in 2. On the same structures the error was 0.26 eV (30%) in HSE06-D3(BJ), 0.28 eV (33%) in rev-vdW-DF2, 0.48 eV (56%) in RPBE. Of 5 differences over 0.3 eV between those cases, r²SCAN+rVV10 had the right sign in 3, and was off by 0.45 eV (55%) on average. One reference was measured in supercritical CO₂, and one is our slope through two measured rates. No barrier of a metal precursor, or on a nitride, was checked. As a rough test of energies, one molecule's ligand exchanges in r²SCAN+rVV10 released this share of a whole cycle's measured heat, which includes the film's condensation: 72% for Al₂O₃. These checks, and any counts of repeated searches, are from calculations in our DFT code, another code. On our DFT code's structures for 81 cases, VASP's barriers and energies differed from that code's by a mean 0.016 eV in r²SCAN+rVV10 (1.4% of their mean size), by 0.009 eV or less in HSE06-D3(BJ) and RPBE (under 1%), and by 0.031 eV in rev-vdW-DF2 (3%). In the 38 quickest of 64 cases that were repeated whole, r²SCAN+rVV10's values differed by a median 0.013 eV (1%). But three of those searches ended with another path or site, and had values up to fourfold, or 1.5 eV, apart. RPBE has no dispersion term, so can put a state that dispersion binds, as it does a large adsorbed molecule, far too high. The methods' agreement is therefore also counted without it."], "members": [{"member": "SiCl₄", "note": "Its own record lists a doubt. In its adsorbed state a bond of the surface's own has already changed. Its path starts with one bond already parted, for which no saddle was located.", "r²SCAN+rVV10": -1.48, "HSE06-D3(BJ)": -1.68, "rev-vdW-DF2": -1.23, "RPBE": 0.08}, {"member": "SiH₂Cl₂", "note": "Its own record lists a doubt. In its adsorbed state a bond of the surface's own has already changed.", "r²SCAN+rVV10": -1.68, "HSE06-D3(BJ)": -1.84, "rev-vdW-DF2": -1.42, "RPBE": -0.35}], "agreement": {"margin": 0.03, "all methods but RPBE": {"on_each_member's_sign": {"agree": 2, "disagree": 0}, "on_each_pair's_order": {"agree": 1, "disagree": 0}}, "all methods": {"on_each_member's_sign": {"agree": 1, "disagree": 1}, "on_each_pair's_order": {"agree": 1, "disagree": 0}}, "HSE06-D3(BJ) against r²SCAN+rVV10": {"on_each_member's_sign": {"agree": 2, "disagree": 0}, "on_each_pair's_order": {"agree": 1, "disagree": 0}, "mean_difference": -0.18, "mean_absolute_difference_as_percent_of_the_mean_size": 11.4, "mean_absolute_difference_in_changes_between_members_as_percent_of_their_mean_size": 20.0}, "rev-vdW-DF2 against r²SCAN+rVV10": {"on_each_member's_sign": {"agree": 2, "disagree": 0}, "on_each_pair's_order": {"agree": 1, "disagree": 0}, "mean_difference": 0.255, "mean_absolute_difference_as_percent_of_the_mean_size": 16.1, "mean_absolute_difference_in_changes_between_members_as_percent_of_their_mean_size": 5.0}, "RPBE against r²SCAN+rVV10": {"on_each_member's_sign": {"agree": 1, "disagree": 1}, "on_each_pair's_order": {"agree": 1, "disagree": 0}, "mean_difference": 1.45, "mean_absolute_difference_as_percent_of_the_mean_size": 91.5, "mean_absolute_difference_in_changes_between_members_as_percent_of_their_mean_size": 115.0}}}, {"quantity": "the reaction energy, in eV", "methods_and_checks": ["Plane-wave PAW DFT on slabs in VASP 6.6.1, with no zero-point terms. A learned potential proposed the structures, r²SCAN+rVV10 converged them, and any other method is a single point on those. This sort of step missed our check against measurements. Against 4 measured apparent activation energies, of silanes with silica's OH and of water with Al–CH₃, with zero-point terms added, r²SCAN+rVV10 was off by 0.27 eV on average (31% of their mean size), and too low in 2. On the same structures the error was 0.26 eV (30%) in HSE06-D3(BJ), 0.28 eV (33%) in rev-vdW-DF2, 0.48 eV (56%) in RPBE. Of 5 differences over 0.3 eV between those cases, r²SCAN+rVV10 had the right sign in 3, and was off by 0.45 eV (55%) on average. One reference was measured in supercritical CO₂, and one is our slope through two measured rates. No barrier of a metal precursor, or on a nitride, was checked. As a rough test of energies, one molecule's ligand exchanges in r²SCAN+rVV10 released this share of a whole cycle's measured heat, which includes the film's condensation: 72% for Al₂O₃. These checks, and any counts of repeated searches, are from calculations in our DFT code, another code. On our DFT code's structures for 81 cases, VASP's barriers and energies differed from that code's by a mean 0.016 eV in r²SCAN+rVV10 (1.4% of their mean size), by 0.009 eV or less in HSE06-D3(BJ) and RPBE (under 1%), and by 0.031 eV in rev-vdW-DF2 (3%). In the 38 quickest of 64 cases that were repeated whole, r²SCAN+rVV10's values differed by a median 0.013 eV (1%). But three of those searches ended with another path or site, and had values up to fourfold, or 1.5 eV, apart. RPBE has no dispersion term, so can put a state that dispersion binds, as it does a large adsorbed molecule, far too high. The methods' agreement is therefore also counted without it."], "members": [{"member": "SiCl₄", "note": "Its own record lists a doubt.", "r²SCAN+rVV10": -1.05, "HSE06-D3(BJ)": -1.2, "rev-vdW-DF2": -0.91, "RPBE": -0.3}, {"member": "SiH₂Cl₂", "note": "Its own record lists a doubt.", "r²SCAN+rVV10": -0.7, "HSE06-D3(BJ)": -0.79, "rev-vdW-DF2": -0.59, "RPBE": -0.09}], "agreement": {"margin": 0.03, "all methods but RPBE": {"on_each_member's_sign": {"agree": 2, "disagree": 0}, "on_each_pair's_order": {"agree": 1, "disagree": 0}}, "all methods": {"on_each_member's_sign": {"agree": 2, "disagree": 0}, "on_each_pair's_order": {"agree": 1, "disagree": 0}}, "HSE06-D3(BJ) against r²SCAN+rVV10": {"on_each_member's_sign": {"agree": 2, "disagree": 0}, "on_each_pair's_order": {"agree": 1, "disagree": 0}, "mean_difference": -0.12, "mean_absolute_difference_as_percent_of_the_mean_size": 13.7, "mean_absolute_difference_in_changes_between_members_as_percent_of_their_mean_size": 17.1}, "rev-vdW-DF2 against r²SCAN+rVV10": {"on_each_member's_sign": {"agree": 2, "disagree": 0}, "on_each_pair's_order": {"agree": 1, "disagree": 0}, "mean_difference": 0.125, "mean_absolute_difference_as_percent_of_the_mean_size": 14.3, "mean_absolute_difference_in_changes_between_members_as_percent_of_their_mean_size": 8.6}, "RPBE against r²SCAN+rVV10": {"on_each_member's_sign": {"agree": 2, "disagree": 0}, "on_each_pair's_order": {"agree": 1, "disagree": 0}, "mean_difference": 0.68, "mean_absolute_difference_as_percent_of_the_mean_size": 77.7, "mean_absolute_difference_in_changes_between_members_as_percent_of_their_mean_size": 40.0}}}]}